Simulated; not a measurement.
{"step": "Co(CO)4* → Co(CO)3* + CO*", "covered_by": "CO*, 4 in the cell, or 3.6 a nm²", "face": "CoSi₂(111)", "about": "Part of a network of reactions for the thermal atomic layer deposition of CoSi2 on itself. The slab was cut from the crystal at rev-vdW-DF2's lattice (a = 5.349 Å), and is 10.7 Å thick, with its lowest 50% of atoms held and Si outermost. In rev-vdW-DF2 it had the lowest surface energy of 18 endings of 9 low-index faces that aren't polar, each in its smallest cell, at chemical potentials midway between those of the film's equilibria with its two neighbouring solids. In rev-vdW-DF2's tests of this slab with Cl, CO and an adatom, a finer k-mesh than the energies' moved an energy of adsorption by up to 0.02 eV (1.6%), a wider cell (where the site was the same) by 0.01 eV (1.2%), and more held layers by 0.09 eV (7.5%), where the percentages are of those energies' mean size.", "method": "Plane-wave PAW DFT in our DFT code. rev-vdW-DF2 made the structures and vibrations, from starts that learned potentials proposed, and r²SCAN+rVV10, optB88-vdW and RPBE are single points on those structures. optB88-vdW is close kin to rev-vdW-DF2, so their agreement shows little. RPBE has no dispersion, so it binds large fragments too weakly, to the slab and to each other. A star marks what is adsorbed. Energies are electronic, with no zero-point energy unless they say so. PET-MAD ran with D3 dispersion. The slab is Co36Si72, with its lowest 54 atoms held, in a cell of 1.12 nm² by 27.5 Å, with a dipole correction. Its k-mesh is 2×2 shifted for structures and 3×3 shifted for energies, which are extrapolated from a Gaussian smearing of 0.2 eV. Each energy had a search for lower electronic states. rev-vdW-DF2's also tested for a magnet, and the other methods have spin only where it found one. In a bond or a structure the slab's atoms are marked (s) and the layer's (l), and z is from the slab's highest atom under the layer alone. Atoms count as bonded within 1.22 times the sum of their covalent radii plus 0.1 Å, and hollows of different stacking aren't told apart. Wavenumbers are with the slab held still, so by the reduced mass the stretch of a bond to one of its atoms is too low, by up to about half where that atom is much the lighter. The layer is held still too, so the stretch of a heavy atom's bond to one of its light atoms can be several times too low. The layer's copies are spectators, and whatever the equation names is added to them. Every structure has that same count, which stay whole on the slab but are arranged anew, and its energy is taken against the layer alone, as its own search arranged it, which needn't be the lowest way. What is added can squeeze the spectators into the rest of a small cell, which can cost more than on a wide face at this coverage. Only a metal atom that is added, bare or in a complex, may bond to spectators, and not if one of its ligands is their like. Any other bond to one counts as another species, and so as another step. Whether such a layer would form, or last at a process's temperature, isn't tested here. Each reactant and product is at its lowest found, in a cell of its own with the whole layer. But Co(CO)4* was sought by landing the free molecule, so a lower form may lie behind a barrier. A path may pass through such a form, and the values still count from the given one.", "the_layer_alone_in_rev-vdW-DF2": {"copies_by_their_bonds": {"C to 1 Co": 4}}, "search": "The learned potential PET-MAD began 18 scans and 40 guesses with the bonds half made, tried tops in 80 further arrangements of the spectators, and refined the lowest. Another search began from a low pose of Co(CO)4* that DFT had relaxed, and DFT also tried pulling that apart. DFT tried only the lowest few paths, and a lower one may exist. Moves between sites, of the spectators too, are taken to be faster than the step.", "known_errors": ["Against 15 barriers of small molecules on Ru, Rh, Ir and NiAl, derived from measurements (three are those of functionals that match molecular beams, one of them RPBE), the mean absolute error was 0.41 eV (46% of the mean size) in rev-vdW-DF2, 0.50 (55%) in r²SCAN+rVV10, 0.35 (39%) in optB88-vdW and 0.16 (18%) in RPBE. On average rev-vdW-DF2 put the 7 from the gas 0.56 eV (77%) too low, the 5 splittings on the surface 0.29 eV (31%) too low and the 3 recombinations 0.28 eV (22%) too high. In rev-vdW-DF2, 29 differences between them of over 0.2 eV (0.87 on average) were 58% off, and 86% had the right sign. So rev-vdW-DF2 missed our pass mark (0.2 eV and 25%, with differences under 50% off and 85% right in sign). RPBE met it. Trends between faces are barely tested. No measured case had a halogen, a precursor or a large ligand, or was on Mo or a silicide.", "In all 26 whole reactions that were checked against tabulated enthalpies (of metal halides, carbonyls and RuO₄), all four methods put the way from the gaseous precursor to the film too far uphill, by a mean 1.6 to 1.9 eV a molecule (47% to 57% of the mean size). Their spread doesn't show this error, and how it's shared among the steps is unknown.", "That check is of clean faces. Among spectators only two values were checked, water's binding among O on Ru and CO's barrier to burning among O on Rh (with 0.44 of a layer, against the measured 0.5), and the mean absolute error was 0.18 eV (20% of the mean size) in rev-vdW-DF2, 0.33 (37%) in r²SCAN+rVV10, 0.18 (21%) in optB88-vdW and 0.27 (30%) in RPBE. These are too few for a pass.", "A lower arrangement may exist. A fragment that is no step's reactant has seldom had such a start.", "Of 161 random states and tops on covered faces, a search twice as long from another seed found one lower by over 0.1 eV for 29 (18%), by 1.12 eV at most, and only a higher one for 25. It found one for 1 of the 2 that had none.", "In 14 random cases with no spin in the narrower cells, VASP's r²SCAN+rVV10 gave the saddles' heights over their two ends within 0.008 eV of this program's on average (1.0% of their mean size), and 0.04 eV at worst."], "outcome": "On the lowest proposed path DFT found no saddle, and its start relaxed straight to the products. The top is no stationary point: DFT relaxed it with its reacting coordinates held where PET-MAD's path was highest, and with springs on any other bond within the adsorbate that was about to part. Its distances from the slab were held too, as a first relaxation slid away from that point or was otherwise unsound.", "top_above_the_reactants_eV": {"covered": {"rev-vdW-DF2": 0.43, "r²SCAN+rVV10": 0.57, "optB88-vdW": 0.38, "RPBE": 0.66, "range": "0.28 eV, 55% of their mean size (0.19 eV without RPBE)"}}, "top_above_the_free_molecule_eV": {"covered": {"rev-vdW-DF2": -1.3, "r²SCAN+rVV10": -1.32, "optB88-vdW": -1.33, "RPBE": 0.44, "range": "1.77 eV, 161% of their mean size (0.03 eV without RPBE)", "signs": "differ, but only by RPBE's"}}, "entrance": "PET-MAD pressed the molecule through the layer onto the slab and lifted it off in several ways, and DFT relaxed only the highest point of the lowest one or two, with the height of its centre held and springs that keep its bonds from stretching far, which can raise it. A point whose layer then moved by over 0.8 Å is passed over, so the easiest way in may be lower. It lay 3.6 Å from the slab, and at -0.19 eV against the free molecule in rev-vdW-DF2. So no clear barrier over the gas was seen, but the potential may hide one further in.", "rates": {"about": "By transition-state theory, at kT/h over the highest in free energy of the top and the two sides, with no tunnelling, diffusion or count of equivalent paths. Where two fragments meet, a constant is per site, and is to be multiplied by both coverages. The adsorbate's atoms vibrate harmonically on a rigid slab, with imaginary modes and those under 50 cm⁻¹ raised to that, which understates the entropy of what is loosely bound. They leave out the layer's own vibrations and the entropy of its arrangements. The products apart have no energy here, so no rise to them is counted.", "°C": [200, 300, 400], "forward": {"rev-vdW-DF2_zero_point_change_to_the_top_eV": -0.04, "rev-vdW-DF2_prefactor_over_the_top_at_300_°C_per_s": "7.7e+12", "log10_rate_constant_per_s": {"rev-vdW-DF2": [8.6, 9.4, 10.0], "r²SCAN+rVV10": [7.2, 8.3, 9.0], "optB88-vdW": [9.2, 9.9, 10.4], "RPBE": [6.2, 7.5, 8.3], "range": [3.0, 2.4, 2.1], "range_without_RPBE": [2.0, 1.6, 1.4]}}, "from_the_gas": {"about": "Of an ideal gas that is trapped at every collision, and then either leaves or takes this step, on 15 sites a nm². It assumes a free way to where the path begins, which may be a ready hole in the layer, so the real chance may be orders of magnitude lower.", "collisions_per_site_and_s_at_10_Pa": [6200.0, 5600.0, 5200.0], "log10_chance_per_collision_if_the_way_in_is_free": {"rev-vdW-DF2": [0.0, 0.0, 0.0], "r²SCAN+rVV10": [0.0, 0.0, 0.0], "optB88-vdW": [0.0, 0.0, 0.0], "RPBE": [-11.9, -10.9, -10.1], "range": [11.9, 10.9, 10.1], "range_without_RPBE": [0.0, 0.0, 0.0]}}}, "in_rev-vdW-DF2": {"apart": {"Co(CO)4*": "Co to 1 Co and 1 Si; C to 1 Co and 1 Si; O to 1 Si", "CO*": "C to 1 Co"}, "along_the_path": {"top": {"eV_against_the_top_on_the_structures_mesh": 0.0, "parting_Co1–C2_Å": 2.47, "bonded": "Co to 1 Co and 2 Si; C to 1 Si (×2)"}, "after": {"eV_against_the_top_on_the_structures_mesh": -1.29, "parting_Co1–C2_Å": 4.06, "bonded": "Co to 1 Co and 3 Si; C to 1 Co"}}, "at_the_top": {"bonds_to_the_slab_Å": {"Co1–Si(s)": [2.45, 2.59], "Co1–Co(s)": [2.58], "C2–Si(s)": [1.88], "C4–Si(s)": [2.12]}, "own_bonds_Å": {"C2–O3": 1.16, "Co1–C4": 1.85, "C4–O5": 1.17, "Co1–C6": 1.75, "C6–O7": 1.15, "Co1–C8": 1.79, "C8–O9": 1.15}, "bader_charge_e": -0.92, "bader_charges_e": {"Co1": 0.4, "C2": 0.49, "O3": -1.05, "C4": 0.6, "O5": -1.07, "C6": 0.94, "O7": -1.08, "C8": 0.94, "O9": -1.08}, "work_function_eV": {"the_layer_alone": 5.38, "with_it": 5.62}, "wavenumbers_cm-1": "96i 54 69 79 80 94 106 122 133 146 177 261 293 356 370 376 386 414 478 486 522 543 564 1854 1881 2013 2042", "to_the_nearest_spectators_Å": ["O7–O(l) 2.88", "O9–O(l) 2.89", "C2–C(l) 3.04"], "structure_Å": "Co1 0.00 0.00 1.79; C2 -1.68 -1.81 1.81; O3 -1.78 -2.46 2.77; C4 0.76 1.68 2.00; O5 1.23 2.42 2.77; C6 0.90 -0.84 3.03; O7 1.41 -1.30 3.95; C8 -1.36 0.52 2.83; O9 -2.08 0.85 3.66; Co(s) -0.27 -0.13 -0.78; Si(s) -0.10 1.95 0.08; Si(s) 1.48 -1.09 0.17; Si(s) -2.02 -1.26 0.04; O(l) 1.65 -3.83 2.59; O(l) -1.95 3.55 2.62; C(l) -4.25 -0.22 1.46"}}, "notes": ["On the clean face's lowest proposed path DFT found no saddle, as it only falls towards the products, so there is no top to compare."], "run_times": ["a search for a fragment's layers with the learned potential PET-MAD (144 atoms): 5,457 s on 16 vCPUs (AMD EPYC).", "anneals by molecular dynamics, and relaxations with a learned potential, and not DFT (116 atoms): 148 s on one shared H100.", "relaxations with a learned potential, and not DFT (116 atoms): 1 s on one shared H100.", "rev-vdW-DF2 relaxation of a slab in our DFT code, 4 runs (116 atoms): 117 to 136 s each on 16 vCPUs (AMD EPYC, Intel Xeon).", "rev-vdW-DF2 single point on a slab in our DFT code, with a search for lower electronic states, 3 runs (116 to 125 atoms): 50 to 531 s each on 16 vCPUs (AMD EPYC, Intel Xeon).", "a search for a fragment's poses with the learned potential PET-MAD (117 atoms): 2,709 s on 16 vCPUs (AMD EPYC).", "a search for a step's saddles with the learned potential PET-MAD, 3 runs (117 to 125 atoms): 1,729 to 3,745 s each on 16 vCPUs (AMD EPYC, Intel Xeon).", "a search for a fragment's poses among spectators with the learned potential PET-MAD (125 atoms): 1,374 s on 16 vCPUs (Intel Xeon).", "rev-vdW-DF2 search for a saddle and its ends in our DFT code, with the learned potential PET-MAD choosing the steps, 4 runs (125 atoms): 2,012 to 4,696 s each on 16 vCPUs (AMD EPYC, Intel Xeon).", "r²SCAN+rVV10 single point on a slab in our DFT code, with a search for lower electronic states, 2 runs (116 to 125 atoms): 226 to 1,160 s each on 16 vCPUs (AMD EPYC, Intel Xeon).", "optB88-vdW single point on a slab in our DFT code, with a search for lower electronic states, 2 runs (116 to 125 atoms): 78 to 105 s each on 16 vCPUs (AMD EPYC, Intel Xeon).", "RPBE single point on a slab in our DFT code, with a search for lower electronic states, 2 runs (116 to 125 atoms): 49 to 106 s each on 16 vCPUs (AMD EPYC, Intel Xeon).", "rev-vdW-DF2 relaxation of a held top in our DFT code, with the learned potential PET-MAD choosing the steps (125 atoms): 167 s on 16 vCPUs (Intel Xeon).", "rev-vdW-DF2 force constants of an adsorbate by finite differences in our DFT code, 2 runs (125 atoms): 883 to 884 s each on 16 vCPUs (Intel Xeon)."]}